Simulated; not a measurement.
{"formula": "CsCr(PO4)2", "space_group": "C2/m", "property": "plasma frequency and Fermi velocity", "method": {"name": "r²SCAN+U (U = 1 eV on Cr)", "program": "The DFT code and BoltzTraP2 26.3.1", "known_error": "In our tests on 28 metals, its plasma frequencies missed the measured ones by 13% in the median and were mostly too high, most of all in the magnets Fe and FeSn, at 1.7 and 2.6 times the measured."}, "notes": ["The sums over the Fermi surface are at 300 K, without spin–orbit coupling. The plasma frequency is Drude's, unscreened. All electrons are taken to have one mean free path λ, which isn't calculated. Correlations that make electrons heavier are left out.", "These figures depend on the U, and this method can leave a real Mott insulator metallic.", "These are the figures of the magnetic order that is given, and can change much with that order.", "The remaining notes are on the crystal's structure and ground state.", "r²SCAN+U can choose the wrong magnetic order, or give one to a crystal that really has none."], "caution": "Some of these results are doubtful; see the notes after them.", "structure": {"cell": {"a": 8.085, "b": 5.123, "c": 8.772, "beta": 95.56}, "sites": [["Cs", "2a", 0, 0, 0], ["Cr", "2c", 0, 0, 0.5], ["P", "4i", 0.3714, 0, 0.6748], ["O", "4i", 0.2288, 0, 0.5432], ["O", "4i", 0.3197, 0, 0.8333], ["O", "8j", 0.0183, 0.2578, 0.3498]], "relaxed_in": "r²SCAN+U (U = 1 eV on Cr)", "starting_structure": "a calculated one from the Alexandria database"}, "values": {"plasma_frequency_eV": 0.87, "rms_fermi_velocity_1e5_m_per_s": 1.51, "resistivity_times_mean_free_path_1e-16_ohm_m2": 117, "lowest_plasma_frequency_eV": 0.11, "highest_plasma_frequency_eV": 1.44, "resistivity_times_mean_free_path_along_best_axis_1e-16_ohm_m2": 47.2, "resistivity_times_mean_free_path_along_worst_axis_1e-16_ohm_m2": null, "spin_polarisation_of_current_percent": 100}, "ground_state": {"method": "r²SCAN+U", "program": "dft", "energy_above_hull_meV_per_atom": 99, "magnetic_order": "ferromagnetic", "kind_of_order_is_decided_in_this_method": false}, "notes_on_the_results": {"notes": ["The plasma frequency is 1.44 eV along b, 0.47 along a and 0.11 normal to the ab plane, with a root mean square of 0.87.", "The resistivity times λ is 47.2 × 10⁻¹⁶ Ω m² along b, 240 along a and 3300 normal to the ab plane, with a harmonic mean of 117. A product of over 999 isn't given as a value, since it is only rough, and the k-mesh's noise can make it far too low.", "The mean plasma frequency is 0.87 eV for the majority spin and 0.00 eV for the minority spin, which add in squares. In these sums the two spins have 0.19 and 0.00 states per eV and atom. With one relaxation time, the current's spin polarisation is 100%, in favour of the majority spin.", "A plasma frequency under 0.2 eV may be mostly the k-mesh's noise.", "A check of the slopes at some points suggests that the interpolation makes the plasma frequency about 5% too low.", "In this method it has few carriers, whose number rests on a slight overlap of the bands, so these figures are only rough.", "The remaining notes are on the crystal's structure and ground state.", "The magnetic order is undecided, since the lowest states are too close to rank with confidence.", "The crystal comes out as a metal with its U, which suits insulators: a U favours moments, and an order of charges or orbitals that would open a gap can be missed."]}, "run_times": {"this_property": ["r²SCAN+U single point with band energies, 34 runs (12 atoms, 480 k-points, spin-polarised): from 17 s (bands at 124 k-points) to 2.1 min (bands at 817 k-points) on 16 vCPUs, summing to 24 min.", "BoltzTraP2, band interpolation and Boltzmann transport, 4 runs (12 atoms, 8 bands): from 3 s (124 irreducible k-points) to 24 s (2,452 irreducible k-points) on 4 vCPUs (Intel Xeon), summing to 35 s.", "BoltzTraP2, band interpolation and Boltzmann transport, 2 runs (12 atoms, 8 bands): 1.8 min (6,493 irreducible k-points) and 11 min (13,703 irreducible k-points) on 32 vCPUs.", "Together these used 13 vCPU-hours."]}}